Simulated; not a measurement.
{"formula": "AgHfSi2O7", "space_group": "C2", "property": "magnetic ordering temperature, exchange couplings and magnons", "method": {"name": "r²SCAN fit to collinear orders' energies, with a classical Monte Carlo", "program": "The DFT code and UppASD 6.0.2", "known_error": "Our tests had too few crystals with such spins to give its error."}, "notes": ["These values belong to the calculated collinear order, which may well not be the real one, and another order would have others.", "The couplings are from the energies of collinear orders, with the relaxed crystal held. 10 runs were made, in cells of up to 22 atoms. The k-meshes have 72 to 84 points.", "The model leaves out anisotropy, which can hold a collinear order against a small gain.", "The Curie–Weiss temperature is much rougher than an ordering temperature, and can have the wrong sign where couplings compete.", "A coupling's neighbours are the number of such pairs that an atom of its first site has, on average.", "With the same couplings, quantum spins S would have mean-field and Curie–Weiss temperatures (S + 1)/S times as large as these classical ones.", "The values leave out spin–orbit coupling.", "The remaining notes are on the crystal's structure and ground state.", "r²SCAN can choose the wrong magnetic order, or give one to a crystal that really has none."], "caution": "Some of these results are doubtful; see the notes after them.", "structure": {"cell": {"a": 6.818, "b": 8.541, "c": 4.752, "beta": 103.63}, "sites": [["Ag", "2a", 0, 0, 0], ["Hf", "2a", 0, 0.617, 0], ["Si", "4c", 0.204, 0.2898, 0.414], ["O", "2b", 0, 0.229, 0.5], ["O", "4c", 0.1215, 0.8006, 0.2857], ["O", "4c", 0.1699, 0.4562, 0.2519], ["O", "4c", 0.2444, 0.6532, 0.8011]], "relaxed_in": "r²SCAN", "starting_structure": "a calculated one from the Open Quantum Materials Database"}, "values": {"neel_temperature_K": null, "mean_field_temperature_K": null, "curie_weiss_temperature_K": -23, "model_keeps_the_order": false, "magnon_bandwidth_meV": null, "mean_spins_with_what_they_induce_μB": {"Ag": 1.0}, "chief_couplings": [{"pair": "Ag–Ag", "distance_Å": 4.75, "neighbours": 2, "spins": "parallel", "J_meV": -0.04}, {"pair": "Ag–Ag", "distance_Å": 5.46, "neighbours": 4, "spins": "opposed", "J_meV": -0.04}, {"pair": "Ag–Ag", "distance_Å": 6.69, "neighbours": 4, "spins": "opposed", "J_meV": -1.39}, {"pair": "Ag–Ag", "distance_Å": 6.82, "neighbours": 2, "spins": "parallel", "J_meV": -0.07}, {"pair": "Ag–Ag", "distance_Å": 7.33, "neighbours": 2, "spins": "parallel", "J_meV": 0.04}]}, "ground_state": {"method": "r²SCAN", "program": "dft", "energy_above_hull_meV_per_atom": 63, "magnetic_order": "antiferromagnetic"}, "notes_on_the_results": {"notes": ["They are fitted to E = −Σ J e·e over pairs of unit vectors, so a positive J favours parallel spins. There are 5 couplings, out to 7.3 Å, which take in those of longer bonds. They have as many terms as there are energies, so nothing tests the fit. Divalent silver is like divalent copper, for which KCuF₃ came out over four times too warm, and it has hardly been tested here.", "All of one atom's couplings add up to: Ag +5.60 meV. In such a sum each counts as positive where it favours this order. In the model, parallel spins lie 5.7 meV per spin above this order, with the structure held.", "Cooled in UppASD, the model ends in a spiral or canted state, 0.07 meV per spin below this order. That gain is 2.4% of the cooled state's energy. In that state the Ag–Ag pairs at 5.46 Å that are opposed in this order have a mean cosine of −0.31, and the Ag–Ag pairs at 6.82 Å that are parallel in this order have a mean cosine of −0.81.", "In a classical Monte Carlo (UppASD) the cooled state orders at 13 K, against 22 K in mean field. Since that state isn't the collinear order that was calculated, neither of its temperatures is given as a value.", "The remaining notes are on the crystal's structure and ground state.", "Without a U, the gap in r²SCAN of a compound with moments on an open d shell can be several times too narrow."]}, "run_times": {"this_property": ["r²SCAN single point, 10 runs (22 atoms, spin-polarised): from 11 s (72 k-points) to 29 s (84 k-points) on 16 vCPUs (AMD EPYC), summing to 3.2 min.", "UppASD, classical Heisenberg Monte Carlo temperature scan with the model's ground state (2 spins and 14 couplings per cell, supercells of some thousands of spins): 39 s on 16 vCPUs (AMD EPYC).", "Together these used 61 vCPU-minutes."]}}